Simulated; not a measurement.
{"formula": "In2O3", "space_group": "Ia-3", "property": "point defect", "of": {"defect": "Ge on In's site", "site": ["In", "8a", 0, 0, 0]}, "method": {"name": "r²SCAN supercell at one k-point, searched from several starting structures in PBEsol, corrected for its size, and set against HSE06's band edges, with the energies of the states that are stable or nearly so from a larger supercell of 160 atoms", "program": "VASP 6.6.1, with our DFT code for the band edges and the permittivity, and pydefect 0.10.1 for the correction", "known_error": "Twenty donors' levels were 0.15 eV from measured ones on average, but the seven deeper than 0.1 eV were 0.4 off and the worst 1.4; formation energies were 0.5 eV off for Schottky and Frenkel pairs, nearly all in halides, and a like calculation of neutral oxygen vacancies was 0.8 eV off; those tests had no larger supercell."}, "notes": ["A DX centre isn't ruled out, since the search has missed that deep state of charge −1 in other such donors. Only the nearest neighbours are listed, so longer bonds may be left out. An element's sites are numbered in the order in which the structure lists them. HSE06 often makes so wide a gap too narrow, by a few tenths of an eV or, in the widest, by over 2 eV, so levels may lie further from one edge or both than is given, and one just inside the true gap may be missed. The edges' error also passes into the formation energies of charged states, and of those with a shallow or localised carrier.", "The remaining notes are on the crystal's structure and ground state.", "The gap of an oxide of Zn, Cd, In or tetravalent Sn in r²SCAN is often half the real one."], "values": {"host_band_gap_eV": 2.6, "stable_charges": [1, 0], "further_charges_may_be_stable": true, "transition_levels": [{"charges": "+1/0", "above_valence_band_eV": 2.57, "below_conduction_band_eV": 0.03, "kind": "shallow donor"}], "formation_energy_with_fermi_level_at_valence_band_top_eV": {"+1": -2.59, "0": -0.02}, "formation_energy_with_fermi_level_in_mid_gap_eV": -1.29, "growth_for_these_energies": {"favours_the_defect": "most", "chemical_potentials_from_elements_at_0_K_eV": {"Ge": 0.0, "In": -0.5}, "in_equilibrium_with": ["elemental Ge", "solid In₂Ge₂O₇ from the Materials Project"]}}, "structure": {"cell": {"a": 10.158}, "sites": [["In", "8a", 0, 0, 0], ["In", "24d", 0.2839, 0, 0.25], ["O", "48e", 0.0954, 0.1402, 0.6321]], "relaxed_in": "r²SCAN", "starting_structure": "a measured one from the Crystallography Open Database"}, "ground_state": {"method": "r²SCAN", "program": "our DFT code", "energy_above_hull_meV_per_atom": 0, "magnetic_order": "none"}, "notes_on_the_results": {"notes": ["Charges from +1 to −1 were calculated, in a supercell of 80 atoms whose images lie 10.2 Å apart. There, at one mean-value k-point, away from Γ, VASP relaxed 18 defect structures with PBEsol, and then, with r²SCAN, the best at each charge that the defect held. A relaxation stops, often at its first step in the second functional, once it is predicted to gain under 4 meV more in the first or 8 meV in the second, and that gain is counted. One that runs out of steps may have up to 50 meV left. The size correction (after Kumagai and Oba) uses a static permittivity of 10.5. Each of two sites of In had its own search through the charges. The numbers here are for the site In1, on which the defect costs least in r²SCAN, to within 0.05 eV, at a charge of +1.", "Aligned by the mean electrostatic potential, HSE06's valence-band top lies 0.72 eV below r²SCAN's, and its conduction-band bottom 0.21 eV above r²SCAN's, whose gap is 1.66 eV with the supercell's settings. Unless it is said below, a deep level stays put while those edges move, so its depth changes by that edge's shift.", "With r²SCAN, VASP also relaxed the states that are stable or nearly so in a larger supercell, of 160 atoms whose images lie 14.4 Å apart, and corrected them likewise. That changed their energies by −0.04 eV at +1. The results include those changes, while the structures and any other state's energy are the first cell's. Counting from the valence-band top, the first cell alone gave (+1/0) shallow, about 0.026 eV from the conduction-band bottom by a hydrogen-like model.", "The level (+1/0) is shallow: no deeper state of its electron was found by a search that began in PBEsol, and a hydrogen-like model with a calculated band mass of 0.21 free-electron masses binds it by roughly 0.026 eV.", "At a charge of +1, it has 6 O at 1.96 Å, where In had 6 O at 2.18 Å.", "The levels on the other site are only for information, and are from r²SCAN's energies in the first supercell, counted from HSE06's valence-band top. On In2 it costs 0.23 eV more in mid-gap, and has (+1/0) shallow, about 0.026 eV from the conduction-band bottom by a hydrogen-like model.", "O₂ is taken as no richer than at 1000 K and 1 bar, and all else is at 0 K. With the Fermi level less than 2.59 eV above the valence-band top its energy is below zero, so it would form until it had pushed the Fermi level back. When neutral it costs about nothing, so it mixes freely with the host."]}, "run_times": {"this_property": ["Our DFT code, r²SCAN single point (40 atoms, 3×3×3 k-mesh): 7 s on 4 vCPUs (AMD EPYC).", "Our DFT code, HSE06 single point with band energies (40 atoms, 3×3×3 k-mesh, bands at 4 k-points): 1.7 min on 32 vCPUs (AMD EPYC).", "Our DFT code, r²SCAN single point with band energies (40 atoms, 32 k-points, bands at 4 k-points): 18 s on 4 vCPUs (AMD EPYC).", "Our DFT code, r²SCAN DFPT Γ-point phonons, permittivity and Born charges with their ground state (40 atoms, 3×3×3 k-mesh, 3×3×3 k-mesh for the density and further k-points of its own for the field's response): 2.6 min on 16 vCPUs (AMD EPYC).", "pydefect, finite-size charge corrections, 17 runs: 2 to 3 s each on 4 vCPUs (Intel Xeon), summing to 35 s.", "Its runs, timed or not, include those on the perfect crystal, and any on an element, but not those behind its hull of competing phases."]}}